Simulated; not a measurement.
{"formula": "BaMgTl", "space_group": "P4/nmm", "property": "plasma frequency and Fermi velocity", "method": {"name": "r²SCAN", "program": "The DFT code and BoltzTraP2 26.3.1", "known_error": "In our tests on 28 metals, its plasma frequencies missed the measured ones by 13% in the median and were mostly too high, most of all in the magnets Fe and FeSn, at 1.7 and 2.6 times the measured."}, "notes": ["BoltzTraP2 interpolated the bands from 252 irreducible k-points. The sums over the Fermi surface are at 300 K, without spin–orbit coupling. The plasma frequency is Drude's, unscreened. All electrons are taken to have one mean free path λ, which isn't calculated. Correlations that make electrons heavier are left out."], "values": {"plasma_frequency_eV": 3.3, "rms_fermi_velocity_1e5_m_per_s": 4.77, "resistivity_times_mean_free_path_1e-16_ohm_m2": 22.8, "lowest_plasma_frequency_eV": 1.13, "highest_plasma_frequency_eV": 3.96, "resistivity_times_mean_free_path_along_best_axis_1e-16_ohm_m2": 15.8, "resistivity_times_mean_free_path_along_worst_axis_1e-16_ohm_m2": 196}, "structure": {"origin_choice": 2, "cell": {"a": 4.983, "c": 8.267}, "sites": [["Ba", "2c", 0.25, 0.25, 0.3318], ["Mg", "2a", 0.75, 0.25, 0], ["Tl", "2c", 0.25, 0.25, 0.7904]], "relaxed_in": "r²SCAN", "starting_structure": "a calculated one from the Open Quantum Materials Database"}, "ground_state": {"method": "r²SCAN", "program": "dft", "energy_above_hull_meV_per_atom": 0, "magnetic_order": "none"}, "notes_on_the_results": {"notes": ["The plasma frequency is 3.96 eV in the ab plane and 1.13 along c, with a root mean square of 3.30. On their own k-mesh, these sums have 0.63 states per eV and atom at the Fermi level.", "The resistivity times λ is 15.8 × 10⁻¹⁶ Ω m² in the ab plane and 196 along c, with a harmonic mean of 22.8."]}, "run_times": {"this_property": ["r²SCAN single point with band energies, 2 runs (6 atoms, 216 k-points): 8 s (bands at 50 k-points) and 10 s (bands at 105 k-points) on 4 vCPUs (AMD EPYC).", "r²SCAN single point with band energies, 3 runs (6 atoms, 216 k-points): from 5 s (bands at 252 k-points) to 12 s (bands at 320 k-points) on 16 vCPUs, summing to 22 s.", "BoltzTraP2, band interpolation and Boltzmann transport, 3 runs (6 atoms, 5 bands): from 3 s (50 irreducible k-points) to 3 s (252 irreducible k-points) on 4 vCPUs (AMD EPYC), summing to 9 s.", "Together these used 7.7 vCPU-minutes."]}}